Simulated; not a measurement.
{"formula": "MgGeTeO6", "space_group": "P-31c", "property": "electronic permittivity and Born charges", "method": {"name": "HSE06 perturbation theory, with the ions held, on the structure from r²SCAN", "program": "dft", "known_error": "In our tests of HSE06 on 19 crystals without moments, the electronic permittivity was typically 2% from the measured one, and at worst 35% too low."}, "notes": ["The indices and the reflectance, at normal incidence, hold well below the gap and above the vibrations, and the polarisability is by Clausius and Mossotti's relation. A single permittivity is a mean over directions, and the single index and the reflectance follow from the mean electronic permittivity. The principal indices are listed lowest first, and the birefringence is their spread.", "Tensors have x along a and y in the plane of a and b, and a Born tensor is that of the atom at its site's listed position, with a row for each direction of the field.", "The structure's stability wasn't tested in HSE06.", "The values leave out spin–orbit coupling.", "The remaining notes are on the crystal's structure and ground state.", "The gap in r²SCAN is typically 20 to 30% too narrow, by our tests."], "values": {"electronic_permittivity": 3.37, "refractive_index": 1.84, "principal_refractive_indices": [1.711, 1.896, 1.896], "birefringence": 0.185, "reflectance_below_the_gap": 0.087, "electronic_polarisability_Å3_per_formula_unit": 10.3, "electronic_permittivity_tensor": [[3.6, 0, 0], [0, 3.6, 0], [0, 0, 2.93]], "born_charges_e": [{"site": "Mg", "mean": 2.44, "tensor": [[2.31, -0.15, 0], [0.15, 2.31, 0], [0, 0, 2.72]]}, {"site": "Ge", "mean": 3.79, "tensor": [[4.45, 0, 0], [0, 4.45, 0], [0, 0, 2.49]]}, {"site": "Te", "mean": 4.79, "tensor": [[5.39, 0, 0], [0, 5.39, 0], [0, 0, 3.59]]}, {"site": "O", "mean": -1.84, "tensor": [[-2.23, -0.33, 0.15], [-0.3, -1.81, -0.26], [0.24, -0.32, -1.47]]}]}, "structure": {"cell": {"a": 4.969, "c": 9.096}, "sites": [["Mg", "2b", 0, 0, 0], ["Ge", "2c", "1/3", "2/3", 0.25], ["Te", "2d", "2/3", "1/3", 0.25], ["O", "12i", 0.0045, 0.359, 0.1354]], "relaxed_in": "r²SCAN", "starting_structure": "a calculated one from the Alexandria database"}, "ground_state": {"method": "r²SCAN", "program": "dft", "energy_above_hull_meV_per_atom": 0, "magnetic_order": "none"}, "run_times": {"this_property": ["HSE06 single point (18 atoms, 18 k-points): 12 s on 16 vCPUs (AMD EPYC).", "HSE06 DFPT permittivity and Born charges with their ground state (18 atoms, 18 k-points, further k-points of its own for the field's response): 56 s on 16 vCPUs (AMD EPYC).", "Together these used 18 vCPU-minutes."]}}